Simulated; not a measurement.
{"material": "amorphous Si₅₅Mg₃₅Zr₁₀ oxide", "family": "silicate glasses and oxynitrides", "design": {"base": "Si", "second": "Zr", "second_percent": 10, "third": "Mg", "third_percent": 35, "fourth": null, "fourth_percent": 0, "nitrogen": 0}, "nominal_atomic_percent": {"Mg": 13.21, "O": 62.26, "Si": 20.75, "Zr": 3.77}, "method": "One cell of this glass, which learned potentials quenched from the melt and DFT then relaxed. One cell's values scatter about the glass's. Springs kept the hot anions from pairing. So fast a quench leaves more disorder than a real glass has, and the composition may really crystallise or unmix. VASP then calculated the cells in r²SCAN+rVV10 at one k-point, without spin. A cell counts as relaxed if no force is over 0.15 eV/Å. A learned potential proposes how the ions follow a strain or a field, and directions in which it slides are pinned. That can leave one cell's modulus a fifth too high. The moduli are Voigt's averages, an upper bound. Neighbours are counted within 1.32 times the cation's usual distance to its three nearest anions, and their means are over the cations. The mean bond length averages each kind of bond's median. The formation energy is from the elements' crystals and molecules, whose runs had their own cutoff and k-meshes, with no correction. The electrons' responses are plain r²SCAN's. The spectrum is of independent electrons on a finer mesh, with the empty bands raised by HSE06's shift. Tauc's line is fitted where α is 30,000 to 200,000 per cm, and no gap is given where it ends well below the cells' lowest transitions. The index is at 633 nm, from ε∞ in a finite field, with that spectrum's dispersion.", "check_against_measurements": {"summary": "Against measurements on dense films and bulk glasses of oxides and oxynitrides, this method's mean error, and its root-mean-square error in a change, were: density 1% low and 5% (45 cases); Young's modulus 18% low and 21% (29 cases); index 1% high and 3% (34 cases); dielectric constant κ 3% low and 37% (76 cases); Tauc gap 13% low and 23% (31 cases, and 1 with no value). Over amorphous materials of all sorts, they were 1% high and 2% for 50 bond lengths, and 1% high and 13% for 53 coordination numbers. No formation energy or thermal conductivity was compared.", "properties": {"density": {"bar": "met", "least_change_taken_as_resolved": "12%"}, "Young's modulus": {"bar": "missed, with an error in a change of 21% (23% among films), against a bar of 11% and 64% for predicting no change", "least_change_taken_as_resolved": "26%"}, "refractive index": {"bar": "missed, with an error in a change of 4.1% among films, against a bar of 3.5% and 19% for predicting no change", "least_change_taken_as_resolved": "7%"}, "dielectric constant κ": {"bar": "missed, with an error in a change of 37% (45% among films), against a bar of 15% and 90% for predicting no change", "least_change_taken_as_resolved": "57%"}, "Tauc gap": {"bar": "missed, with an error in a change of 23%, against a bar of 9% and 39% for predicting no change", "least_change_taken_as_resolved": "26%"}, "mean bond length": {"bar": "missed, with an error in a change of 2.7% among films, against a bar of 2% and 22% for predicting no change", "least_change_taken_as_resolved": "4%"}, "mean coordination number": {"bar": "missed, with an error in a change of 13% (15% among films), against a bar of 10% and 69% for predicting no change", "least_change_taken_as_resolved": "17%"}}}, "atoms_in_the_cell": {"Mg": 14, "O": 64, "Si": 21, "Zr": 4}, "density_g_per_cm3": 2.978, "youngs_modulus_gpa": 88.443, "mean_coordination": 4.538, "mean_bond_length_angstrom": 1.849, "formation_energy_ev_per_atom": -3.036, "bulk_modulus_gpa": 63.804, "shear_modulus_gpa": 34.848, "failures": [], "structure_from_the_learned_potential": {"cubic_cell_side_angstrom": 10.91, "positions_angstrom": {"Mg": [[4.723, 7.771, 4.288], [8.488, 7.78, 8.143], [10.012, 5.534, 2.447], [3.28, 9.526, 9.053], [7.253, 9.039, 5.205], [6.085, 7.772, 9.861], [1.399, 0.627, 2.911], [9.582, 0.082, 7.223], [0.09, 9.02, 9.011], [10.686, 0.573, 10.726], [2.734, 3.147, 4.254], [10.235, 9.085, 2.429], [5.625, 1.025, 10.812], [5.278, 4.322, 10.347]], "O": [[10.203, 1.001, 5.71], [4.404, 9.383, 3.171], [2.348, 7.939, 10.819], [6.062, 10.872, 4.801], [6.428, 2.663, 3.007], [1.554, 9.759, 5.851], [5.538, 0.119, 1.689], [2.631, 5.736, 9.431], [2.906, 0.409, 4.493], [9.441, 2.609, 3.681], [0.57, 7.517, 5.723], [6.819, 7.337, 3.658], [5.644, 8.207, 5.974], [9.929, 5.781, 4.405], [3.633, 10.718, 7.069], [7.636, 5.089, 6.644], [1.964, 3.108, 0.427], [4.658, 6.237, 10.896], [9.811, 7.611, 9.708], [3.221, 7.582, 6.159], [10.665, 3.782, 1.626], [5.668, 8.383, 0.975], [7.719, 6.972, 0.469], [4.294, 6.424, 2.912], [6.142, 4.7, 4.567], [6.29, 4.527, 1.108], [6.002, 0.927, 7.411], [9.006, 9.394, 0.557], [3.877, 2.386, 7.763], [7.932, 10.566, 6.345], [7.433, 0.564, 10.546], [1.636, 3.491, 8.494], [1.77, 8.569, 8.126], [8.552, 7.574, 5.986], [4.59, 8.177, 8.523], [0.32, 4.922, 10.193], [1.211, 10.138, 10.349], [10.56, 2.366, 10.285], [3.104, 1.443, 2.183], [7.08, 2.285, 5.526], [4.581, 2.432, 4.669], [10.549, 1.01, 1.808], [1.019, 2.229, 4.014], [2.414, 3.941, 6.036], [8.368, 2.706, 1.346], [0.694, 5.757, 7.573], [10.584, 3.624, 5.833], [9.744, 9.08, 4.288], [8.027, 5.016, 2.724], [1.931, 5.364, 3.849], [3.507, 9.906, 0.701], [1.208, 9.609, 2.041], [3.487, 3.902, 2.456], [5.077, 5.91, 7.132], [10.071, 7.288, 1.554], [7.054, 6.59, 8.64], [7.465, 9.085, 9.29], [6.155, 4.076, 8.724], [9.632, 10.635, 9.253], [4.41, 0.28, 9.422], [4.547, 2.672, 0.257], [2.324, 5.839, 1.235], [10.09, 9.069, 7.166], [1.742, 1.47, 6.703]], "Si": [[3.291, 2.75, 1.245], [6.501, 5.317, 7.81], [9.157, 7.717, 0.267], [0.419, 3.514, 0.09], [4.515, 0.913, 7.961], [7.295, 3.68, 2.047], [10.542, 2.294, 4.9], [8.249, 10.223, 10.098], [9.781, 2.405, 2.114], [2.431, 0.18, 6.013], [6.06, 3.122, 4.563], [2.418, 2.867, 7.244], [6.824, 0.754, 6.039], [3.005, 5.476, 2.652], [1.797, 8.311, 6.558], [9.992, 8.367, 5.69], [1.974, 9.368, 0.645], [4.694, 7.481, 7.07], [1.268, 5.031, 8.872], [4.818, 9.567, 1.608], [3.04, 6.462, 10.812]], "Zr": [[4.69, 0.647, 3.51], [6.292, 6.511, 1.83], [7.901, 5.825, 4.845], [0.691, 5.258, 5.594]]}}, "structure_relaxed_by_dft": {"cubic_cell_side_angstrom": 10.894, "positions_angstrom": {"Mg": [[4.72, 7.767, 4.282], [8.48, 7.76, 8.13], [10.005, 5.536, 2.45], [3.277, 9.508, 9.047], [7.248, 9.037, 5.193], [6.082, 7.749, 9.847], [1.4, 0.623, 2.911], [9.58, 0.086, 7.221], [0.094, 9.002, 8.995], [10.684, 0.573, 10.707], [2.731, 3.148, 4.257], [10.199, 9.086, 2.415], [5.625, 1.038, 10.792], [5.278, 4.322, 10.328]], "O": [[10.219, 0.973, 5.694], [4.404, 9.376, 3.166], [2.348, 7.932, 10.797], [6.055, 10.866, 4.795], [6.402, 2.653, 3.01], [1.562, 9.74, 5.831], [5.543, 0.126, 1.679], [2.62, 5.726, 9.412], [2.903, 0.425, 4.478], [9.412, 2.576, 3.677], [0.565, 7.506, 5.709], [6.812, 7.334, 3.65], [5.642, 8.195, 5.965], [9.92, 5.779, 4.397], [3.639, 10.704, 7.05], [7.628, 5.066, 6.62], [1.959, 3.125, 0.428], [4.652, 6.226, 10.882], [9.805, 7.596, 9.691], [3.218, 7.56, 6.152], [10.636, 3.778, 1.634], [5.668, 8.371, 0.968], [7.704, 6.95, 0.459], [4.289, 6.424, 2.907], [6.121, 4.714, 4.541], [6.276, 4.525, 1.111], [5.996, 0.936, 7.402], [8.988, 9.375, 0.558], [3.863, 2.384, 7.772], [7.929, 10.557, 6.344], [7.43, 0.572, 10.524], [1.609, 3.489, 8.488], [1.772, 8.562, 8.115], [8.538, 7.56, 5.987], [4.583, 8.155, 8.517], [0.304, 4.93, 10.187], [1.219, 10.13, 10.331], [10.532, 2.366, 10.284], [3.1, 1.438, 2.17], [7.073, 2.297, 5.52], [4.566, 2.434, 4.68], [10.542, 0.996, 1.803], [1.018, 2.24, 3.997], [2.404, 3.932, 6.034], [8.344, 2.691, 1.341], [0.673, 5.763, 7.562], [10.556, 3.613, 5.828], [9.705, 9.069, 4.277], [8.022, 4.995, 2.729], [1.932, 5.354, 3.85], [3.506, 9.896, 0.703], [1.203, 9.586, 2.043], [3.493, 3.897, 2.456], [5.071, 5.886, 7.11], [10.056, 7.277, 1.554], [7.042, 6.573, 8.618], [7.458, 9.063, 9.279], [6.15, 4.049, 8.708], [9.631, 10.612, 9.244], [4.409, 0.272, 9.416], [4.544, 2.677, 0.253], [2.315, 5.836, 1.234], [10.081, 9.057, 7.157], [1.734, 1.459, 6.711]], "Si": [[3.287, 2.752, 1.24], [6.497, 5.291, 7.792], [9.142, 7.695, 0.264], [0.41, 3.519, 0.099], [4.511, 0.912, 7.956], [7.277, 3.669, 2.048], [10.525, 2.283, 4.891], [8.241, 10.207, 10.083], [9.759, 2.389, 2.108], [2.432, 0.182, 5.998], [6.04, 3.134, 4.569], [2.407, 2.862, 7.247], [6.82, 0.763, 6.032], [3.003, 5.471, 2.65], [1.795, 8.294, 6.545], [9.976, 8.356, 5.679], [1.975, 9.356, 0.647], [4.693, 7.462, 7.062], [1.247, 5.033, 8.861], [4.822, 9.558, 1.602], [3.034, 6.453, 10.792]], "Zr": [[4.692, 0.662, 3.496], [6.279, 6.503, 1.833], [7.894, 5.825, 4.838], [0.686, 5.246, 5.585]]}}, "run_times": ["melt and quench on the learned potential PET-MAD-S 1.6 (with VASP's single points, to correct its pressure), 6 runs (98 to 103 atoms): 3,268 to 10,056 s each on 4 vCPUs (AMD EPYC, Intel Xeon).", "r²SCAN+rVV10 relaxation in VASP, 6 runs (98 to 103 atoms): 189 to 374 s each on 16 vCPUs (AMD EPYC).", "r²SCAN response to a field in VASP, 4 runs (98 to 101 atoms): 616 to 1,595 s each on 16 vCPUs (AMD EPYC, Intel Xeon).", "r²SCAN response to a field in VASP (again, by damped steps, as the Born charges had missed their sum rule) (101 atoms): 1,040 s on 16 vCPUs (Intel Xeon).", "r²SCAN+rVV10 force constants in VASP, 4 runs (98 to 101 atoms): 400 to 516 s each on 16 vCPUs (AMD EPYC, Intel Xeon).", "r²SCAN+rVV10 elastic constants in VASP, 6 runs (98 to 103 atoms): 715 to 997 s each on 16 vCPUs (AMD EPYC).", "HSE06 levels in VASP, 4 runs (98 to 101 atoms): 125 to 268 s each on 16 vCPUs (AMD EPYC, Intel Xeon).", "r²SCAN optical spectrum in VASP, 4 runs (98 to 101 atoms): 584 to 699 s each on 16 vCPUs (AMD EPYC)."]}